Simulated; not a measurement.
{"formula": "Li3ScBr4Cl2", "space_group": "C2", "property": "band gap", "method": {"name": "HSE06, without phonons or spin–orbit coupling, but for the values that name the coupling", "program": "dft"}, "notes": ["Coordinates of k are in the reciprocal axes of the conventional cell."], "values": {"band_gap_eV": 4.59, "gap_type": "direct", "valence_top_at": "zone-boundary point k = (0, 1, 0)", "conduction_bottom_at": "zone-boundary point k = (0, 1, 0)", "least_direct_gap_eV": 4.59, "band_gap_with_spin_orbit_eV": 4.53}, "structure": {"cell": {"a": 6.632, "b": 11.445, "c": 6.69, "beta": 109.83}, "sites": [["Li", "2a", 0, 0, 0], ["Li", "2a", 0, 0.3268, 0], ["Li", "2b", 0, 0.5284, 0.5], ["Sc", "2a", 0, 0.6657, 0], ["Br", "4c", 0.2377, 0.5017, 0.252], ["Br", "4c", 0.2461, 0.829, 0.239], ["Cl", "4c", 0.243, 0.6573, 0.7831]], "relaxed_in": "r²SCAN", "starting_structure": "a calculated one, made by putting other elements into a structure from the Materials Project or the Crystallography Open Database and relaxing it with the learned potential PET-OMat"}, "ground_state": {"method": "r²SCAN", "program": "dft", "energy_above_hull_meV_per_atom": 9, "band_gap_eV": 3.61, "magnetic_order": "none"}, "notes_on_the_results": {"notes": ["The gap with spin–orbit coupling is HSE06's, less the 0.06 eV that the coupling takes from the gap in r²SCAN on this structure."], "on_the_method": {"known_error": "In our tests on ten ionic halides to which it gave 4 to 6 eV, HSE06 was 1.1 to 2.6 eV narrower than the measured band gap."}}, "run_times": {"this_property": ["HSE06 single point with band energies (10 atoms, 3×3×3 k-mesh, bands at 7 k-points): 31 s on 16 vCPUs (Intel Xeon).", "r²SCAN+SOC single point with band energies (10 atoms, 36 k-points, with a search for the band edges over many further k-points): 13 s on 16 vCPUs (AMD EPYC).", "Together these used 12 vCPU-minutes.", "Of these, the runs added for a study of the band edges with spin–orbit coupling (methods run: r²SCAN+SOC) used 3.5 vCPU-minutes.", "A calculation may also rest on runs that weren't added for it."]}}